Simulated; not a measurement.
{"series": "Capture at the (+2/+1) level of Si_Ga in crystalline InGaZnO₄, with Ga and Zn ordered in rows, alone and with a neighbouring defect", "what_changes": "the neighbour", "about": "These values are gathered from the members' own records, and the series may have further members that aren't given here. A pair of members is compared in the methods that have both. The methods disagree on it if two put it in opposite orders, each by more than any stated margin, and it's otherwise too close to tell if one is within that margin. Signs are counted likewise. A percentage is null where the mean size is within the margin. Agreement between methods doesn't show that they're right.", "quantities": [{"quantity": "the level above the valence band, in eV", "methods_and_checks": ["DFT, in supercells of 120 to 224 sites, with the screened hybrid HSE06, r²SCAN with 1/ε∞ of exact exchange (DD-r²SCAN), the middle-range hybrid HISS and plain r²SCAN. Each has its own band edges and its own curves, along the line between the two charges' minima. A small v is a vacancy. HSE06's levels passed their lab check, missing 55 measured ones, mostly in Si, Ge and GaN, by 0.13 eV on average (10% of the gap), while HISS's and r²SCAN's failed it. HSE06's differences within a host missed by 0.14 eV, nearly their own mean size, its only three in oxides were about 0.4 eV too shallow, and no gate oxide or silicon nitride was checked."], "members": [{"member": "Si_Ga–v_In", "note": "It lies on site 2 of In's 2 kinds (6 O at a mean 2.19 Å in the crystal). Its own record has further notes. The search for starts, in HSE06 or r²SCAN, met a state well under its own lowest Si_Ga–v_In(+2), at this charge or another, in which the host had rearranged further or another defect had formed. That state wasn't taken as a start.", "HSE06": 0.53, "DD-r²SCAN": 1.2, "HISS": 1.12}, {"member": "Si_Ga–v_Zn", "note": "+1 is never the stable charge.", "HSE06": 1.02, "DD-r²SCAN": 1.59, "HISS": 1.55, "r²SCAN": 0.07}, {"member": "Si_Ga–O_i", "note": "Its own record has further notes.", "HSE06": 0.37, "DD-r²SCAN": 0.9, "HISS": 0.83}, {"member": "Si_Ga–F_i", "note": "Its own record has further notes. The search for starts, in HSE06 or r²SCAN, met a state well under its own lowest Si_Ga–F_i(+2), at this charge or another, in which the host had rearranged further or another defect had formed. That state wasn't taken as a start. The search for starts, in HSE06 or r²SCAN, met a state well under its own lowest Si_Ga–F_i(+1), at this charge or another, in which the host had rearranged further or another defect had formed. That state wasn't taken as a start.", "HSE06": 0.16, "DD-r²SCAN": 0.8, "HISS": 0.64}], "agreement": {"margin": 0.03, "all methods": {"on_each_member's_sign": {"agree": 4, "disagree": 0}, "on_each_pair's_order": {"agree": 6, "disagree": 0}}, "DD-r²SCAN against HSE06": {"on_each_member's_sign": {"agree": 4, "disagree": 0}, "on_each_pair's_order": {"agree": 6, "disagree": 0}, "mean_difference": 0.603, "mean_absolute_difference_as_percent_of_the_mean_size": 115.9, "mean_absolute_difference_in_changes_between_members_as_percent_of_their_mean_size": 17.9}, "HISS against HSE06": {"on_each_member's_sign": {"agree": 4, "disagree": 0}, "on_each_pair's_order": {"agree": 6, "disagree": 0}, "mean_difference": 0.515, "mean_absolute_difference_as_percent_of_the_mean_size": 99.0, "mean_absolute_difference_in_changes_between_members_as_percent_of_their_mean_size": 16.1}}}, {"quantity": "the mean of the two charges' relaxation energies, in eV", "methods_and_checks": ["DFT, in supercells of 120 to 224 sites, with the screened hybrid HSE06, r²SCAN with 1/ε∞ of exact exchange (DD-r²SCAN), the middle-range hybrid HISS and plain r²SCAN. Each has its own band edges and its own curves, along the line between the two charges' minima. A small v is a vacancy. These missed their lab check: 20 in HSE06, mostly in GaN, were too large by 0.17 eV on average (53% of their mean), as an offset and not a factor, though changes within a host were good to 28%."], "members": [{"member": "Si_Ga–v_In", "note": "It lies on site 2 of In's 2 kinds (6 O at a mean 2.19 Å in the crystal). Its own record has further notes. HSE06's rests on an extended curve.", "HSE06": 1.13, "DD-r²SCAN": 1.24, "HISS": 1.32}, {"member": "Si_Ga–v_Zn", "note": "+1 is never the stable charge. r²SCAN's rests on an extended curve.", "HSE06": 1.41, "DD-r²SCAN": 1.53, "HISS": 1.63, "r²SCAN": 1.09}, {"member": "Si_Ga–O_i", "note": "Its own record has further notes. HSE06's, DD-r²SCAN's and HISS's rest on an extended curve.", "HSE06": 1.36, "DD-r²SCAN": 1.5, "HISS": 1.62}, {"member": "Si_Ga–F_i", "note": "Its own record has further notes. HSE06's rests on an extended curve.", "HSE06": 1.16, "DD-r²SCAN": 1.28, "HISS": 1.35}], "agreement": {"margin": 0.03, "all methods": {"on_each_member's_sign": {"agree": 4, "disagree": 0}, "on_each_pair's_order": {"agree": 4, "disagree": 0, "too_close_to_tell": 2}}, "DD-r²SCAN against HSE06": {"on_each_member's_sign": {"agree": 4, "disagree": 0}, "on_each_pair's_order": {"agree": 4, "disagree": 0, "too_close_to_tell": 2}, "mean_difference": 0.123, "mean_absolute_difference_as_percent_of_the_mean_size": 9.7, "mean_absolute_difference_in_changes_between_members_as_percent_of_their_mean_size": 8.7}, "HISS against HSE06": {"on_each_member's_sign": {"agree": 4, "disagree": 0}, "on_each_pair's_order": {"agree": 4, "disagree": 0, "too_close_to_tell": 2}, "mean_difference": 0.215, "mean_absolute_difference_as_percent_of_the_mean_size": 17.0, "mean_absolute_difference_in_changes_between_members_as_percent_of_their_mean_size": 23.1}}}, {"quantity": "the classical barrier to capturing an electron, in eV, where the level is in the gap and the curves give one under 2.5", "methods_and_checks": ["DFT, in supercells of 120 to 224 sites, with the screened hybrid HSE06, r²SCAN with 1/ε∞ of exact exchange (DD-r²SCAN), the middle-range hybrid HISS and plain r²SCAN. Each has its own band edges and its own curves, along the line between the two charges' minima. A small v is a vacancy. These missed their lab check: half of 16 in HSE06 were 0.12 to 2.3 eV where the measured activation energy is under 0.09, so a high one doesn't show that the real capture is slow."], "members": [{"member": "Si_Ga–v_In", "note": "It lies on site 2 of In's 2 kinds (6 O at a mean 2.19 Å in the crystal). Its own record has further notes. HSE06's and DD-r²SCAN's rest on an extended curve."}, {"member": "Si_Ga–v_Zn", "note": "+1 is never the stable charge. r²SCAN's rests on an extended curve.", "HSE06": 0.03, "HISS": 0.09, "r²SCAN": 0.04}, {"member": "Si_Ga–O_i", "note": "Its own record has further notes."}, {"member": "Si_Ga–F_i", "note": "Its own record has further notes. HSE06's, DD-r²SCAN's and HISS's rest on an extended curve."}]}, {"quantity": "the classical barrier to capturing a hole, in eV, where the level is in the gap and the curves give one under 2.5", "methods_and_checks": ["DFT, in supercells of 120 to 224 sites, with the screened hybrid HSE06, r²SCAN with 1/ε∞ of exact exchange (DD-r²SCAN), the middle-range hybrid HISS and plain r²SCAN. Each has its own band edges and its own curves, along the line between the two charges' minima. A small v is a vacancy. These missed their lab check: half of 16 in HSE06 were 0.12 to 2.3 eV where the measured activation energy is under 0.09, so a high one doesn't show that the real capture is slow."], "members": [{"member": "Si_Ga–v_In", "note": "It lies on site 2 of In's 2 kinds (6 O at a mean 2.19 Å in the crystal). Its own record has further notes. HSE06's rests on an extended curve.", "HSE06": 0.07, "DD-r²SCAN": 0.0, "HISS": 0.01}, {"member": "Si_Ga–v_Zn", "note": "+1 is never the stable charge. DD-r²SCAN's and r²SCAN's rest on an extended curve.", "HSE06": 0.02, "DD-r²SCAN": 0.01, "HISS": 0.0}, {"member": "Si_Ga–O_i", "note": "Its own record has further notes. DD-r²SCAN's and HISS's rest on an extended curve.", "DD-r²SCAN": 0.04, "HISS": 0.08}, {"member": "Si_Ga–F_i", "note": "Its own record has further notes.", "DD-r²SCAN": 0.04, "HISS": 0.09}]}]}